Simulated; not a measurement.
{"formula": "Pd2Au6Al", "space_group": "C2/m", "property": "electric field gradients and quadrupole couplings", "method": {"name": "r²SCAN", "program": "our DFT code", "known_error": "These runs use's own PAW data, which differ from the ground state's."}, "notes": ["The gradients are for atoms at rest. Vzz is the tensor's principal value of largest size. A coupling is the size of eQVzz/h, for the isotope's tabulated quadrupole moment Q (Stone, IAEA, INDC(NDS)-0833, 2021). A site's number counts its element's sites in the structure's order.", "Spin–orbit coupling is left out, which can move the gradients at and beside Au. In our tests it moved some heavy elements' by next to nothing, and Bi's in Bi₂Se₃ by over half."], "caution": "Some of these results are doubtful; see the notes after them.", "values": {"sites": {"Pd": {"Vzz_1e21_V_per_m2": 5.77, "asymmetry": 0.31, "isotope": "105Pd", "quadrupole_coupling_size_MHz": 92.0, "highest_NQR_line_MHz": 27.1}, "Au1": {"Vzz_1e21_V_per_m2": 4.48, "asymmetry": 0.24, "Vzz_axis": "at 89° to its shortest bond (to Pd)", "isotope": "197Au", "quadrupole_coupling_size_MHz": 59.2, "highest_NQR_line_MHz": 29.9}, "Au2": {"Vzz_1e21_V_per_m2": -2.13, "asymmetry": 0.91, "Vzz_axis": "at 33° to its shortest bond (to Pd)", "isotope": "197Au", "quadrupole_coupling_size_MHz": 28.2, "highest_NQR_line_MHz": 15.9}, "Au3": {"Vzz_1e21_V_per_m2": -8.56, "asymmetry": 0.19, "Vzz_axis": "along c", "isotope": "197Au", "quadrupole_coupling_size_MHz": 113, "highest_NQR_line_MHz": 57.0}, "Al": {"Vzz_1e21_V_per_m2": 2.28, "asymmetry": 0.76, "isotope": "27Al", "quadrupole_coupling_size_MHz": 8.07, "highest_NQR_line_MHz": 2.22}}}, "structure": {"cell": {"a": 14.281, "b": 2.955, "c": 7.159, "beta": 99.77}, "sites": [["Pd", "4i", 0.4523, 0, 0.7164], ["Au", "4i", 0.1049, 0, 0.6257], ["Au", "4i", 0.2211, 0, 0.3239], ["Au", "4i", 0.3437, 0, 0.0222], ["Al", "2a", 0, 0, 0]], "relaxed_in": "r²SCAN", "starting_structure": "a calculated one from the Alexandria database"}, "ground_state": {"method": "r²SCAN", "program": "our DFT code", "energy_above_hull_meV_per_atom": 49, "magnetic_order": "none"}, "notes_on_the_results": {"notes": ["At Au1, a coarser mesh of k-points changes the gradient by 8%.", "At Au2, a coarser mesh of k-points changes the gradient by 12%.", "By Löwdin's projections in our DFT code, Au1's d orbitals hold 9.76 electrons, and dxy + dx²−y² − (dxz + dyz)/2 − dz² is −0.01, with z along the axis of Vzz; Au2's d orbitals hold 9.77 electrons, and dxy + dx²−y² − (dxz + dyz)/2 − dz² is +0.01, with z along the axis of Vzz; Au3's d orbitals hold 9.72 electrons, and dxy + dx²−y² − (dxz + dyz)/2 − dz² is −0.03, with z along the axis of Vzz. These counts move charge from anions to cations, so they compare only between sites with like neighbours, and to about 0.03 electron. A positive imbalance makes Vzz more positive, but uneven p orbitals, which aren't counted, often outweigh it.", "The gradient at Pd is what is left of large parts that cancel. In our repeats of gradients over 0.3 × 10²¹ V/m² that passed our other checks, our DFT code's and VASP's sizes differed by over a quarter at 3 of 36 sites of Pd.", "The gradient at Au1, Au2 and Au3 is less sure than the known error says. Those of linear gold(I) were 11 to 38% too small, and those of square-planar gold(III) up to 1.9 mm/s off, most of all where the measured one is near zero.", "At Pd and Al, a coarser mesh of k-points may change the gradient by up to a quarter, or by 0.04 × 10²¹ V/m² where it is small.", "Where the asymmetry is near 1, Vzz's sign and axis say little."]}, "run_times": {"this_property": ["Our DFT code, r²SCAN single point with electric field gradients (9 atoms, 3,000 k-points): 1.7 min on 16 vCPUs (Intel Xeon).", "Our DFT code, r²SCAN single point with electric field gradients on a coarser k-mesh as a check (9 atoms, 1,470 k-points): 39 s on 16 vCPUs (Intel Xeon).", "Our DFT code, r²SCAN single point (9 atoms, 648 k-points): 18 s on 16 vCPUs (AMD EPYC).", "Together these used 42 vCPU-minutes."]}}